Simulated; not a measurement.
{"formula": "Y6RuPd5", "space_group": "Cmmm", "property": "orbital make-up of the electronic states", "method": {"name": "r²SCAN, with Löwdin's projections of the states", "program": "our DFT code", "known_error": "In our tests on 61 crystals, our DFT code and VASP agreed within 0.05 eV on a centre and 1 point on a share nine times in ten, but another choice of orbitals often changes a share by 10 to 60% of itself, and typically moves a centre by 0.1 eV, or by 0.3 for an early metal's d and 0.7 for a metal's p."}, "notes": ["Our DFT code projects the states on free atoms' orbitals, made orthogonal by Löwdin's method, and our own script averages over energy, so counts and shares are approximate.", "A shell's centre is the mean energy of the middle 80% of its filled states, over all its element's atoms, and its marks are the means around their 10% and 90% points. Its count includes its share of the bonds, so a formally empty shell has one too.", "Energies are from the Fermi level, and states are counted down to −12 eV, or −17 for Y 4d. A shell may have gaps between its marks, so its centre is a mean and needn't be a level. Weight in a distant band can pull a mark far out, and the centre too.", "Densities of states are of both spins, and are converged to about 5%, except beside narrow peaks and in dips. Those at the Fermi level are averaged over about 0.1 eV, so beside a steep edge they take in its tail.", "The rest of the states lies in shells that aren't named, such as most elements' outer s, or in no orbital, as between the atoms. Most metals' empty p shells aren't projected on, so their neighbours' counts and shares take in part of that weight.", "The d shell of Y is wide enough to take in part of the neighbours' states, so its weight in the filled states and at the Fermi level can be too high."], "values": {"filled_shells": {"Y 4d": {"electrons_per_atom": 2.0, "centre_eV": -2.41, "lower_mark_eV": -4.2, "upper_mark_eV": -0.4}, "Ru 4d": {"electrons_per_atom": 7.5, "centre_eV": -1.75, "lower_mark_eV": -3.0, "upper_mark_eV": -1.0}, "Pd 4d": {"electrons_per_atom": 9.3, "centre_eV": -3.45, "lower_mark_eV": -4.1, "upper_mark_eV": -2.4}}, "states_at_the_fermi_level_per_eV_per_atom": 0.54, "mean_states_per_eV_per_atom_in_ranges_from_the_fermi_level": {"−1.5 to 0 eV": 0.51, "−0.3 to 0 eV": 0.54, "0 to 0.3 eV": 0.57, "0 to 1.5 eV": 0.8}, "shares_at_the_fermi_level_percent": {"Y 4d": 51, "Pd 4d": 14, "Ru 4d": 10, "the rest": 25}, "states_at_the_fermi_level_per_eV_per_atom_of_its_element": {"Y 4d": 0.56, "Ru 4d": 0.65, "Pd 4d": 0.18}}, "structure": {"cell": {"a": 4.933, "b": 14.767, "c": 6.943}, "sites": [["Y", "4k", 0, 0, 0.2444], ["Y", "8n", 0, 0.3362, 0.2469], ["Ru", "2b", 0.5, 0, 0], ["Pd", "2c", 0.5, 0, 0.5], ["Pd", "4i", 0, 0.1665, 0], ["Pd", "4j", 0, 0.1681, 0.5]], "relaxed_in": "r²SCAN", "starting_structure": "a calculated one from the Alexandria database"}, "ground_state": {"method": "r²SCAN", "program": "our DFT code", "energy_above_hull_meV_per_atom": 32, "magnetic_order": "none"}, "notes_on_the_results": {"notes": ["Within 1.5 eV of the Fermi level the density of states, per eV and atom and averaged over about 0.1 eV, is highest (1.26) at +1.45 eV. Within 1.5 eV of the Fermi level it is lowest (0.32) at −0.70 eV."]}, "run_times": {"this_property": ["Our DFT code, r²SCAN single point with density of states (12 atoms, 320 k-points, 1,960-point k-mesh for the density of states): 45 s on 16 vCPUs (AMD EPYC)."]}}